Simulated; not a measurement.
{"material": "MoSTe on ZrS₂", "family": "stacked monolayers of transition-metal dichalcogenides", "design": {"first": "ZrS2", "second": "MoSTe"}, "what": "The band offsets of one monolayer on another. The barrier for an electron is the second sheet's conduction edge less the first's, and for a hole the first's valence edge less the second's. Where a sheet's two faces are of different elements, the one named last faces the other sheet. A polar sheet's free structure may be given either way up. No sheet's stability was tested. Structures are Cartesian, in Å.", "method": "Each free sheet is relaxed in r²SCAN+rVV10 within its structure type, after a rough relaxation in PBEsol. Its band edges against the vacuum are HSE06's, with r²SCAN's shift by spin–orbit coupling. A slightly strained common cell, relaxed in r²SCAN+rVV10, adds the dipole that joining makes. It stands for a twisted or incommensurate stack, on which the spacing and binding depend. The sheets' mixing of states and screening of each other are left out, as are excitons, and an alloy is one ordered cell. All is in VASP, without spin polarisation.", "check_against_measurements": {"summary": "Five measured barriers for electrons, all between dichalcogenides of Mo, W or Pt, were missed by 0.07 eV on average, and the difference between two that share a sheet by 0.13 eV, against 0.29 for predicting no change. Three are differences of excitons' energies that neglect their binding, so are probably too small (Baranowski 2017, Catanzaro 2023, Zhao 2024), one is converted from a valence offset (Li 2021, with Goryca 2019's gaps), and the only one from tunnelling spectra was missed by 0.26 eV (Zhang 2025). No polar sheet, no sheet of Zr, Hf or Pd, and no gap or binding energy was checked.", "properties": {"barrier for electrons": {"bar": "missed, with only five measured junctions and four independent changes, where it asks for six of each (their error in a change was 0.13 eV, against 0.29 for predicting none)", "least_change_taken_as_resolved": "0.3 eV"}}, "failed": {"barrier for holes": "an error in a change of 1.12 eV, against a bar of 0.35 and 1.07 for predicting no change, mostly through three doubtful measurements among nine"}}, "caution": "Some of these results are doubtful; see the notes after them.", "first": {"name": "ZrS2", "formula": "ZrS2", "structure_type": "octahedra, like CdI₂", "edges_against_the_facing_vacuum_eV": {"r2SCAN": {"valence": -6.782, "conduction": -5.244}, "HSE06": {"valence": -7.099, "conduction": -5.074}, "HSE06_with_spin_orbit_shift": {"valence": -7.056, "conduction": -5.076}}, "edges_in_this_cell's_zone": ["Γ", "M"], "gap_eV": 1.981, "least_direct_gap_eV": 2.562, "vacuum_rise_from_far_to_facing_side_eV": -0.0, "before_relaxing": {"symbols": ["S", "Zr", "S"], "cell": [[3.6751, 0.0, 0.0], [-1.83755, 3.18273, 0.0], [0.0, 0.0, 16.900193]], "positions": [[-0.0, 2.12182, 7.0], [0.0, 0.0, 8.450097], [1.83755, 1.06091, 9.900193]]}, "relaxed": {"symbols": ["S", "Zr", "S"], "cell": [[3.678316, 0.0, 0.0], [-1.839158, 3.185515, 0.0], [0.0, 0.0, 16.88292]], "positions": [[-0.0, 2.123677, 7.0], [-0.0, 0.0, 8.44146], [1.839158, 1.061838, 9.88292]]}}, "second": {"name": "MoSTe", "formula": "MoTeS", "structure_type": "trigonal prisms, like MoS₂", "edges_against_the_facing_vacuum_eV": {"r2SCAN": {"valence": -4.525, "conduction": -3.407}, "HSE06": {"valence": -4.752, "conduction": -3.243}, "HSE06_with_spin_orbit_shift": {"valence": -4.738, "conduction": -3.248}}, "edges_in_this_cell's_zone": ["0.06 Å⁻¹ from Γ", "K"], "gap_eV": 1.49, "least_direct_gap_eV": 1.747, "vacuum_rise_from_far_to_facing_side_eV": -1.564, "before_relaxing": {"symbols": ["S", "Mo", "Te"], "cell": [[3.1571, 0.0, 0.0], [-1.57855, 2.734129, 0.0], [0.0, 0.0, 17.622371]], "positions": [[-0.0, 1.822753, 7.0], [0.0, 0.0, 8.576602], [-0.0, 1.822753, 10.622371]]}, "relaxed": {"symbols": ["S", "Mo", "Te"], "cell": [[3.353592, 0.0, 0.0], [-1.676796, 2.904296, 0.0], [0.0, 0.0, 17.358721]], "positions": [[-0.0, 1.936197, 7.0], [-0.0, 0.0, 8.468787], [-0.0, 1.936197, 10.358721]]}}, "alignment": "type III by the free sheets, with the conduction edge of ZrS₂ 0.34 eV below the valence edge of MoSTe. The dipole would part those edges by 0.24 eV, but it includes electrons that cross between the sheets, which can't open a gap", "barriers_from_first_into_second_eV": {"electron": 1.252, "hole": -1.743}, "stack": {"principal_strains": [[0.017, 0.017], [-0.0162, -0.0162]], "spacing_A": 3.597, "rigid_binding_meV_per_A2": 16.48, "rise_of_second_sheet_by_the_dipole_eV": -0.576, "before_relaxing": {"symbols": ["S", "Zr", "S", "S", "Zr", "S", "S", "Zr", "S", "S", "Zr", "S", "S", "Zr", "S", "S", "Zr", "S", "S", "Zr", "S", "S", "Mo", "Te", "S", "Mo", "Te", "S", "Mo", "Te", "S", "Mo", "Te", "S", "Mo", "Te", "S", "Mo", "Te", "S", "Mo", "Te", "S", "Mo", "Te", "S", "Mo", "Te"], "cell": [[9.897709, 0.0, 0.0], [-4.948855, 8.571667, 0.0], [0.0, 0.0, 23.733641]], "positions": [[4.241875, 0.816349, 7.0], [6.362813, 1.224524, 8.44146], [4.948855, 2.857222, 9.88292], [3.534896, 4.489921, 7.0], [5.655833, 4.898096, 8.44146], [4.241875, 6.530794, 9.88292], [0.706979, 2.040873, 7.0], [2.827917, 2.449048, 8.44146], [1.413959, 4.081746, 9.88292], [2.827916, 8.163493, 7.0], [0.0, 0.0, 8.44146], [8.483751, 1.632699, 9.88292], [-0.0, 5.714445, 7.0], [2.120937, 6.122619, 8.44146], [0.706979, 7.755318, 9.88292], [7.069792, 3.265397, 7.0], [-0.706979, 3.673572, 8.44146], [-2.120937, 5.30627, 9.88292], [-3.534896, 6.938969, 7.0], [-1.413959, 7.347143, 8.44146], [2.120938, 0.408175, 9.88292], [-1.339619, 4.932037, 16.733641], [-2.989236, 5.884445, 15.264854], [-1.339619, 4.932037, 13.37492], [1.959618, 4.932037, 16.733641], [0.31, 5.884445, 15.264854], [1.959618, 4.932037, 13.37492], [5.258854, 4.932037, 16.733641], [3.609236, 5.884445, 15.264854], [5.258854, 4.932037, 13.37492], [0.31, 2.074815, 16.733641], [-1.339618, 3.027222, 15.264854], [0.31, 2.074815, 13.37492], [3.609236, 2.074815, 16.733641], [1.959618, 3.027222, 15.264854], [3.609236, 2.074815, 13.37492], [6.908472, 2.074815, 16.733641], [5.258854, 3.027222, 15.264854], [6.908472, 2.074815, 13.37492], [-2.989237, 7.78926, 16.733641], [0.31, 0.17, 15.264854], [-2.989237, 7.78926, 13.37492], [0.31, 7.78926, 16.733641], [3.609236, 0.17, 15.264854], [0.31, 7.78926, 13.37492], [3.609236, 7.78926, 16.733641], [6.908472, 0.17, 15.264854], [3.609236, 7.78926, 13.37492]]}, "relaxed": {"symbols": ["S", "Zr", "S", "S", "Zr", "S", "S", "Zr", "S", "S", "Zr", "S", "S", "Zr", "S", "S", "Zr", "S", "S", "Zr", "S", "S", "Mo", "Te", "S", "Mo", "Te", "S", "Mo", "Te", "S", "Mo", "Te", "S", "Mo", "Te", "S", "Mo", "Te", "S", "Mo", "Te", "S", "Mo", "Te", "S", "Mo", "Te"], "cell": [[9.897709, 0.0, 0.0], [-4.948855, 8.571667, 0.0], [0.0, 0.0, 23.82873]], "positions": [[4.242517, 0.818326, 7.000613], [6.362533, 1.223799, 8.408917], [4.951232, 2.857666, 9.833533], [3.53556, 4.488686, 7.000281], [5.657837, 4.898061, 8.408882], [4.242576, 6.52937, 9.83352], [0.705533, 2.040043, 7.0], [2.826331, 2.450341, 8.409498], [1.410583, 4.077191, 9.829032], [2.830899, 8.16287, 7.00036], [0.000187, 0.000254, 8.412812], [8.4854, 1.631315, 9.834705], [-7.3e-05, 5.713412, 7.000514], [2.123904, 6.122484, 8.407001], [0.710908, 7.754453, 9.820528], [7.068767, 3.264488, 7.000251], [-0.707073, 3.671167, 8.408402], [-2.125131, 5.310013, 9.826615], [-3.534784, 6.940862, 7.000313], [-1.414885, 7.348119, 8.406657], [2.121414, 0.412146, 9.83149], [-1.340056, 4.93042, 16.827913], [-2.989408, 5.882079, 15.343756], [-1.334254, 4.929685, 13.431922], [1.961531, 4.931989, 16.827538], [0.311147, 5.884022, 15.348738], [1.962404, 4.937429, 13.429736], [5.258566, 4.931743, 16.826005], [3.611491, 5.886198, 15.342591], [5.260118, 4.931084, 13.421376], [0.310208, 2.074827, 16.82553], [-1.339291, 3.025109, 15.342125], [0.312233, 2.075264, 13.421299], [3.608581, 2.076151, 16.826255], [1.959799, 3.027986, 15.341839], [3.606289, 2.073402, 13.423321], [6.90764, 2.076148, 16.826109], [5.257536, 3.027466, 15.340787], [6.90528, 2.07508, 13.422892], [-2.991014, 7.788824, 16.826762], [0.30968, 0.170309, 15.340762], [-2.989719, 7.783047, 13.426953], [0.30941, 7.790654, 16.82873], [3.606032, 0.170737, 15.345645], [0.306069, 7.788844, 13.437853], [3.609594, 7.790403, 16.826235], [6.908097, 0.172004, 15.344713], [3.606029, 7.792374, 13.424358]]}}, "notes_on_the_results": {"warnings": ["Whatever its alignment is said to be, the junction has next to no gap, by HSE06's or r²SCAN's edges or at the k-points of the strained stack. Electrons can then cross between the sheets, which the stack's coarse k-mesh counts badly, so the dipole, the barriers and the type of alignment are unreliable."]}, "run_times": ["r²SCAN+rVV10 relaxation of a free sheet in VASP, on 9×9 k-points (3 atoms): 298 s on 16 vCPUs (Intel Xeon).", "r²SCAN and HSE06 bands of a free sheet in VASP, on 12×12 k-points (3 atoms): 104 s on 16 vCPUs (Intel Xeon).", "r²SCAN bands of a free sheet with spin–orbit coupling in VASP, on 24×24 k-points (3 atoms): 201 s on 16 vCPUs (AMD EPYC).", "r²SCAN+rVV10 relaxation of a free sheet in VASP, on 10×10 k-points (3 atoms): 472 s on 16 vCPUs (Intel Xeon).", "r²SCAN and HSE06 bands of a free sheet in VASP, on 18×18 k-points (3 atoms): 262 s on 16 vCPUs (Intel Xeon).", "r²SCAN bands of a free sheet with spin–orbit coupling in VASP, on 36×36 k-points (3 atoms): 470 s on 16 vCPUs (Intel Xeon).", "r²SCAN+rVV10 search for the stack's spacing in VASP, on 3×3 k-points (48 atoms): 2,218 s on 16 vCPUs (AMD EPYC).", "r²SCAN+rVV10 relaxation of the stack in VASP, on 3×3 k-points (48 atoms): 2,961 s on 16 vCPUs (AMD EPYC).", "r²SCAN+rVV10 energy and dipole of the stack in VASP, on 3×3 k-points (48 atoms): 1,032 s on 16 vCPUs (AMD EPYC).", "r²SCAN+rVV10 energy and dipole of the stack's lower sheet in VASP, on 3×3 k-points (21 atoms): 569 s on 16 vCPUs (AMD EPYC).", "r²SCAN+rVV10 energy and dipole of the stack's upper sheet in VASP, on 3×3 k-points (27 atoms): 1,585 s on 16 vCPUs (AMD EPYC)."]}